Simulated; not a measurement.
{"formula": "HgCl", "space_group": "I4/mmm", "property": "the electronic and static permittivities, Born charges and optical vibrations at Γ", "method": {"name": "the dielectric response, starting from the crystal as relaxed in r²SCAN", "program": "our DFT code", "run_in": "r²SCAN", "as_run": ["Our DFT code calculated the response to a field and the vibrations at Γ by perturbation theory in r²SCAN, for the relaxed crystal."], "by_quantity": ["birefringence: r²SCAN, of the electrons alone, at long wavelengths; in size", "refractive index: r²SCAN, of the electrons alone, at long wavelengths"], "in_general": "Perturbation theory gives the electronic permittivity and, except in most magnets, the Born charges. Where it can't take the ground state's functional, another stands in. Harmonic vibrations give the ions' part. Against measurements, r²SCAN's electronic permittivity was typically 5% off (HSE06's 2%), at worst 31% high or 66% low, and the top frequency 3%. Across 120 crystals, r²SCAN's static permittivity was typically 4% off below 20, and 21% above. Our DFT code gives the electrons' response and force constants. A repeat uses VASP. Our own scripts take slopes where runs give only forces or Berry phases, impose symmetry and sum rules, find the modes, and apply Gonze and Lee's formulas."}, "notes": ["Our DFT code calculated the response to a field and the vibrations at Γ by perturbation theory in r²SCAN, for the relaxed crystal."], "values": {"electronic_permittivity": 4.59, "static_permittivity": 12.8, "refractive_index": 2.142, "birefringence": 0.599, "lowest_optical_vibration_at_Γ_in_cm⁻¹": 40, "highest_vibration_at_Γ_without_the_longitudinal_shift_in_cm⁻¹": 270, "highest_vibration_at_Γ_with_the_longitudinal_shift_in_cm⁻¹": 282}, "structure": {"cell": {"a": 4.526, "c": 11.025}, "sites": [["Hg", "4e", 0, 0, 0.1162], ["Cl", "4e", 0, 0, 0.3376]], "relaxed_in": "r²SCAN", "starting_structure": "a measured one from the Crystallography Open Database"}, "notes_on_the_results": {"notes": ["Electronic permittivity ε∞, with the ions held: 3.70 in the plane of a and b and 6.37 along c, with a mean of 4.59. Well below the gap and above the vibrations, the mean gives a refractive index of 2.142, and the birefringence is 0.599, with the higher index for a field along c.", "Born charges in e, as means over directions: Hg +1.64 (principal values +1.26, +1.26 and +2.39), Cl −1.64 (principal values −2.39, −1.26 and −1.26).", "Static permittivity, with the ions free and the cell held: 14.5 in the plane of a and b and 9.46 along c, with a mean of 12.8. Of the 8.25 that the ions add to the mean, 7.21 comes from the vibration at 65 cm⁻¹ (kinetic energy 85% Cl and 15% Hg) and 1.03 from that at 231 cm⁻¹ (85% Cl and 15% Hg). The polar vibrations' mean frequency, weighted by what each adds and taken over inverse squares, is 69 cm⁻¹.", "Optical vibrations at Γ, without the longitudinal shift, in cm⁻¹: 40 (×2), 65* (×2), 131 (×2), 159, 231*, 270. Those marked * are infrared-active. The lowest one's kinetic energy is 98% Hg, and the highest one's 71% Cl and 29% Hg. With the field that a long polar wave brings, the highest frequency in any direction is 282 cm⁻¹, and that vibration's kinetic energy is 85% Cl and 15% Hg."]}, "run_times": {"this_calculation": ["Our DFT code, r²SCAN DFPT Γ-point phonons, permittivity and Born charges with their ground state (4 atoms, 75 k-points, 144-point k-mesh for the field's response in a reduced basis): 2.5 min on 4 vCPUs (AMD EPYC).", "Our DFT code, r²SCAN DFPT Γ-point phonons with their ground state (4 atoms, 400 k-points): 18 s on 16 vCPUs (AMD EPYC).", "Together these used 15 vCPU-minutes."]}}